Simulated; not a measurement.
{"formula": "Sc3HfIn4", "space_group": "Pmma", "property": "electric field gradients and quadrupole couplings", "method": {"name": "r²SCAN", "program": "dft", "known_error": "In our tests on 74 crystals, none a known magnet or with a U, 83 quadrupole couplings lay typically 10% from the measured ones, but small ones can be far off, and in four salts with nearly degenerate d orbitals Fe's Mössbauer splittings were mostly 1.6 to 3 times too large."}, "notes": ["The gradients are for atoms at rest. Vzz is the tensor's principal value of largest size. A coupling is the size of eQVzz/h, for the isotope's tabulated quadrupole moment Q (Stone, IAEA, INDC(NDS)-0833, 2021). A site's number counts its element's sites in the structure's order.", "Spin–orbit coupling is left out, which can move the gradients at and beside Hf and In. In our tests it moved some heavy elements' by next to nothing, and Bi's in Bi₂Se₃ by over half.", "The gradients are those of the magnetic state, whose order, uneven filling of the orbitals or slight distortion can give a site a gradient or an asymmetry that the structure's symmetry forbids. Where it makes a site's atoms differ, the largest is given. An NQR line leaves out the hyperfine field of that order, which would split it.", "The remaining notes are on the crystal's structure and ground state.", "r²SCAN can give a metal moments that are too large, or that the real one lacks, and can choose the wrong order."], "caution": "Some of these results are doubtful; see the notes after them.", "values": {"sites": {"Sc1": {"Vzz_1e21_V_per_m2": 2.08, "asymmetry": 0.81, "isotope": "45Sc", "quadrupole_coupling_size_MHz": 11.1, "highest_NQR_line_MHz": 2.21}, "Sc2": {"Vzz_1e21_V_per_m2": 0.56, "asymmetry": 0.84, "isotope": "45Sc", "quadrupole_coupling_size_MHz": 2.99, "highest_NQR_line_MHz": 0.593}, "Sc3": {"Vzz_1e21_V_per_m2": 0.63, "asymmetry": 0.56, "isotope": "45Sc", "quadrupole_coupling_size_MHz": 3.33, "highest_NQR_line_MHz": 0.69}, "Hf": {"Vzz_1e21_V_per_m2": 6.84, "asymmetry": 0.05, "isotope": "177Hf", "quadrupole_coupling_size_MHz": 558, "highest_NQR_line_MHz": 119}, "In1": {"Vzz_1e21_V_per_m2": -15.0, "asymmetry": 0.29, "Vzz_axis": "at 43° to its shortest bond (to Hf)", "isotope": "115In", "quadrupole_coupling_size_MHz": 281, "highest_NQR_line_MHz": 46.4}, "In2": {"Vzz_1e21_V_per_m2": 7.12, "asymmetry": 0.3, "Vzz_axis": "along b (towards a neighbouring In)", "isotope": "115In", "quadrupole_coupling_size_MHz": 133, "highest_NQR_line_MHz": 22.0}}}, "structure": {"cell": {"a": 10.259, "b": 6.4, "c": 5.381}, "sites": [["Sc", "2a", 0, 0, 0], ["Sc", "2e", 0.25, 0, 0.343], ["Sc", "2f", 0.25, 0.5, 0.3434], ["Hf", "2b", 0, 0.5, 0], ["In", "4h", 0, 0.251, 0.5], ["In", "4k", 0.25, 0.2513, 0.8485]], "relaxed_in": "r²SCAN", "starting_structure": "a calculated one from the Alexandria database"}, "ground_state": {"method": "r²SCAN", "program": "dft", "energy_above_hull_meV_per_atom": 43, "magnetic_order": "ferromagnetic", "kind_of_order_is_decided_in_this_method": false}, "notes_on_the_results": {"notes": ["By Löwdin's projections, In1's p orbital along the axis of Vzz holds 1.01 electrons, and the two across it 0.73 each on average; In2's p orbital along the axis of Vzz holds 0.75 electrons, and the two across it 0.88 each on average. These counts move charge from anions to cations, so they compare only between sites with like neighbours, and to about 0.03 electron. In our tests such counts followed large changes of a gradient, but not always those of about 10%.", "At Sc1, Sc2, Sc3 and Hf, a coarser mesh of k-points may change the gradient by up to a quarter, or by 0.04 × 10²¹ V/m² where it is small.", "Where the asymmetry is near 1, Vzz's sign and axis say little.", "The remaining notes are on the crystal's structure and ground state.", "The magnetic order is undecided, since the lowest states are too close to rank with confidence."]}, "run_times": {"this_property": ["r²SCAN single point with electric field gradients, 2 runs (16 atoms, spin-polarised): 53 s (252 k-points) and 2.0 min (560 k-points) on 16 vCPUs (AMD EPYC).", "r²SCAN single point (16 atoms, 256 k-points, spin-polarised): 2.9 min on 16 vCPUs (Intel Xeon).", "Together these used 92 vCPU-minutes."]}}